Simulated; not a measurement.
{"formula": "FePdAu2", "space_group": "P4/mmm", "property": "orbital make-up of the electronic states", "method": {"name": "r²SCAN, with Löwdin's projections of the states", "program": "our DFT code", "known_error": "In our tests on 61 crystals, our DFT code and VASP agreed within 0.05 eV on a centre and 1 point on a share nine times in ten, but another choice of orbitals often changes a share by 10 to 60% of itself, and typically moves a centre by 0.1 eV, or by 0.3 for an early metal's d and 0.7 for a metal's p."}, "notes": ["Our DFT code projects the states on free atoms' orbitals, made orthogonal by Löwdin's method, and our own script averages over energy, so counts and shares are approximate.", "A shell's centre is the mean energy of the middle 80% of its filled states, over all its element's atoms, and its marks are the means around their 10% and 90% points. Its count includes its share of the bonds, so a formally empty shell has one too.", "Energies are from the Fermi level, and states are counted down to −12 eV. A shell may have gaps between its marks, so its centre is a mean and needn't be a level. Weight in a distant band can pull a mark far out, and the centre too.", "Densities of states are of both spins, and are converged to about 5%, except beside narrow peaks and in dips. Those at the Fermi level are averaged over about 0.1 eV, so beside a steep edge they take in its tail.", "The rest of the states lies in shells that aren't named, such as most elements' outer s, or in no orbital, as between the atoms. Most metals' empty p shells aren't projected on, so their neighbours' counts and shares take in part of that weight.", "These states are calculated without spin–orbit coupling, which would split Au 5d.", "The remaining notes are on the crystal's structure and ground state.", "r²SCAN puts the magnetic metals Cr, Fe and Co too low in energy beside many of their compounds, so one that has been made can seem unstable, most of all where that element is among its competing phases.", "r²SCAN can give a metal moments that are too large, or that the real one lacks, and can choose the wrong order."], "structure": {"cell": {"a": 2.856, "c": 7.658}, "sites": [["Fe", "1a", 0, 0, 0], ["Pd", "1b", 0, 0, 0.5], ["Au", "2h", 0.5, 0.5, 0.2389]], "relaxed_in": "r²SCAN", "starting_structure": "a calculated one from the Alexandria database"}, "values": {"filled_shells": {"Fe 3d": {"electrons_per_atom": 6.5, "centre_eV": -3.34, "lower_mark_eV": -5.8, "upper_mark_eV": -0.7}, "Pd 4d": {"electrons_per_atom": 9.4, "centre_eV": -2.29, "lower_mark_eV": -5.0, "upper_mark_eV": -0.9}, "Au 5d": {"electrons_per_atom": 9.7, "centre_eV": -4.78, "lower_mark_eV": -6.4, "upper_mark_eV": -2.4}}, "states_at_the_fermi_level_per_eV_per_atom": 0.45, "mean_states_per_eV_per_atom_in_ranges_from_the_fermi_level": {"−1.5 to 0 eV": 0.99, "−0.3 to 0 eV": 0.45, "0 to 0.3 eV": 0.54, "0 to 1.5 eV": 0.64}, "shares_at_the_fermi_level_percent": {"Fe 3d": 40, "Pd 4d": 16, "Au 5d": 12, "the rest": 32}, "states_at_the_fermi_level_per_eV_per_atom_of_its_element": {"Fe 3d": 0.71, "Pd 4d": 0.29, "Au 5d": 0.1}}, "ground_state": {"method": "r²SCAN", "program": "our DFT code", "energy_above_hull_meV_per_atom": 57, "magnetic_order": "ferromagnetic"}, "notes_on_the_results": {"notes": ["Within 1.5 eV of the Fermi level the density of states, per eV and atom and averaged over about 0.1 eV, is highest (1.61) at −1.15 eV. Within 1.5 eV of the Fermi level it is lowest (0.43) at −0.10 eV."]}, "run_times": {"this_property": ["Our DFT code, r²SCAN single point with density of states (4 atoms, 720 k-points, 4,761-point k-mesh for the density of states, spin-polarised): 80 s on 4 vCPUs (Intel Xeon)."]}}